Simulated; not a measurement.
{"formula": "Sn5BiSb4", "space_group": "I4/mmm", "property": "orbital make-up of the electronic states", "method": {"name": "r²SCAN+rVV10, with Löwdin's projections of the states", "program": "our DFT code", "known_error": "In our tests on 61 crystals, our DFT code and VASP agreed within 0.05 eV on a centre and 1 point on a share nine times in ten, but another choice of orbitals often changes a share by 10 to 60% of itself, and typically moves a centre by 0.1 eV, or by 0.3 for an early metal's d and 0.7 for a metal's p."}, "notes": ["Our DFT code projects the states on free atoms' orbitals, made orthogonal by Löwdin's method, and our own script averages over energy, so counts and shares are approximate.", "A shell's centre is the mean energy of the middle 80% of its filled states, over all its element's atoms, and its marks are the means around their 10% and 90% points. Its count includes its share of the bonds, so a formally empty shell has one too.", "Energies are from the Fermi level, and states are counted down to −17 eV. A shell may have gaps between its marks, so its centre is a mean and needn't be a level. Weight in a distant band can pull a mark far out, and the centre too.", "Densities of states are of both spins, and are converged to about 5%, except beside narrow peaks and in dips. Those at the Fermi level are averaged over about 0.1 eV, so beside a steep edge they take in its tail.", "The rest of the states lies in shells that aren't named, such as most elements' outer s, or in no orbital, as between the atoms.", "These states are calculated without spin–orbit coupling, which would split Bi 6p, Sb 5p and Sn 5p."], "values": {"filled_shells": {"Sn 5s": {"electrons_per_atom": 1.6, "centre_eV": -6.87, "lower_mark_eV": -10.6, "upper_mark_eV": -2.1}, "Sn 5p": {"electrons_per_atom": 2.3, "centre_eV": -3.4, "lower_mark_eV": null, "upper_mark_eV": -0.7}, "Bi 6s": {"electrons_per_atom": 1.7, "centre_eV": -10.94, "lower_mark_eV": -12.3, "upper_mark_eV": -5.3}, "Bi 6p": {"electrons_per_atom": 3.2, "centre_eV": -2.93, "lower_mark_eV": -7.4, "upper_mark_eV": -0.6}, "Sb 5s": {"electrons_per_atom": 1.7, "centre_eV": -9.12, "lower_mark_eV": -11.1, "upper_mark_eV": -4.1}, "Sb 5p": {"electrons_per_atom": 3.3, "centre_eV": -2.87, "lower_mark_eV": -7.1, "upper_mark_eV": -0.6}}, "states_at_the_fermi_level_per_eV_per_atom": 0.38, "mean_states_per_eV_per_atom_in_ranges_from_the_fermi_level": {"−1.5 to 0 eV": 0.56, "−0.3 to 0 eV": 0.44, "0 to 0.3 eV": 0.4, "0 to 1.5 eV": 0.38}, "shares_at_the_fermi_level_percent": {"Sb 5p": 40, "Sn 5p": 32, "Sn 5s": 13, "Bi 6p": 10, "Sb 5s": 3, "Bi 6s": 1, "the rest": 3}, "states_at_the_fermi_level_per_eV_per_atom_of_its_element": {"Sn 5s": 0.098, "Sn 5p": 0.24, "Bi 6s": 0.025, "Bi 6p": 0.37, "Sb 5s": 0.03, "Sb 5p": 0.38}}, "structure": {"cell": {"a": 4.35, "c": 30.586}, "sites": [["Sn", "2a", 0, 0, 0], ["Sn", "4e", 0, 0, 0.1996], ["Sn", "4e", 0, 0, 0.3977], ["Bi", "2b", 0, 0, 0.5], ["Sb", "4e", 0, 0, 0.1003], ["Sb", "4e", 0, 0, 0.2993]], "relaxed_in": "r²SCAN+rVV10", "starting_structure": "a calculated one from the Alexandria database"}, "ground_state": {"method": "r²SCAN+rVV10", "program": "our DFT code", "energy_above_hull_meV_per_atom": 23, "magnetic_order": "none"}, "notes_on_the_results": {"notes": ["Part of Sn 5p lies far down, among the s bands, which pull its lower mark down to −9.9 eV, so that isn't given as a value.", "Within 1.5 eV of the Fermi level the density of states, per eV and atom and averaged over about 0.1 eV, is highest (0.61) at the lower end of that range. Within 1.5 eV of the Fermi level it is lowest (0.26) at +1.30 eV."]}, "run_times": {"this_property": ["Our DFT code, r²SCAN+rVV10 single point with density of states (10 atoms, 8×8×8 k-mesh, 15×15×15 k-mesh for the density of states): 27 s on 16 vCPUs (AMD EPYC)."]}}